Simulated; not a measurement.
{"material": "amorphous Hf₀.₈Nb₀.₂O₂.₁ on 4H-SiC", "family": "amorphous insulators on GaN and silicon carbide", "design": {"channel": "4H-SiC", "host": "Hf", "guest": "Nb", "share": 0.2, "nitrogen": 0}, "what": "one periodic stack of amorphous Hf₀.₈Nb₀.₂O₂.₁ and 4H-SiC(0001), with two interfaces", "formula": "Hf24Nb6C120H24O75Si120", "method": "Quenched from the melt with the learned potential PET-MAD, and partly relaxed in r²SCAN with the channel's inner planes held. The barriers use this stack's line-up, HSE06 edges for the channel, and dielectric-dependent PBE0 edges for the vibrating glass. The channel is two mirrored halves, whose backs are capped with hydrogen and face each other across a gap.", "check_against_measurements": {"summary": "Barriers for holes were compared with 18 photoemission values from three groups, mostly of simple oxides on GaN. A change of insulator within one group's values was 0.63 eV off, against 1.03 eV for predicting no change, but among the metal oxides alone it was hardly better than predicting no change. Barriers for electrons failed the same check (1.6 eV off, no better than no change), and oxynitrides, the interface's own dipole and the other properties are unchecked.", "properties": {"barrier for holes": {"bar": "missed, with an error in a change of 0.63 eV, where 0.5 was allowed and predicting no change gives 1.03", "least_change_taken_as_resolved": "0.65 eV"}}, "failed": {"barrier for electrons": "an error in a change of 1.63 eV, against a bar of 0.50 and 1.60 for predicting no change"}}, "known_limit": "Against 12 measured cases on GaN and SiC, ten of this method's conduction edges were within about 0.8 eV, as often high as low. MgO's was about 3 eV too low, and that of an oxide of Al and Ti 1.5 eV too high. So a change in the barrier for electrons between insulators was no better than predicting none.", "caveats": ["By our own rule, a cell is partly crystallised if its cations' strongest Bragg peak is over half a perfect crystal's. Glassy ones have 0.15 to 0.4 of it, and some lie between.", "The hybrid's gaps of these glasses can miss those of real films by about 2 eV either way. Silica's is 9.9 eV against a measured 8.9 (Afanas'ev and Stesmans, 2000), and MgO's barriers on GaN are 2.3 eV for holes and 0.1 for electrons, against a measured 1.2 and 2.8 (Supardan and colleagues, 2019)."], "against_photoemission": "This very pair wasn't compared. In the check's HfO₂ on 4H-SiC, the insulator's conduction edge over the channel's valence edge is 0.23 eV above one group's measured value, and the barrier for holes is 0.57 eV above one group's measured value. This design may miss by another amount.", "quench_ps": 13.8, "partly_crystallised": false, "strongest_bragg_peak_of_the_cations": 0.242, "barriers_ev": {"electrons": 0.196, "holes": 2.215}, "r2scan_gap_at_one_k_point_ev": 2.268, "largest_force_left_ev_angstrom": 0.114, "structure_from_learned_potential": {"lattice_angstrom": [[9.228, 5.328, 0.0], [-9.228, 5.328, 0.0], [0.0, 0.0, 46.791]], "sites_fractional": [["Si", 0.0038, 0.5036, 0.587], ["Si", 0.1702, 0.8353, 0.5851], ["Si", 0.9993, 0.0005, 0.5862], ["Si", 0.167, 0.3331, 0.5857], ["Si", 0.3365, 0.6703, 0.5841], ["Si", 0.3327, 0.1668, 0.585], ["Si", 0.4979, 0.4986, 0.5847], ["Si", 0.6666, 0.8373, 0.5855], ["Si", 0.5001, 0.0055, 0.5859], ["Si", 0.6634, 0.3323, 0.5836], ["Si", 0.8311, 0.6664, 0.5862], ["Si", 0.8294, 0.17, 0.5865], ["C", 0.1674, 0.6679, 0.5718], ["C", 0.3337, 0.0018, 0.5717], ["C", 0.1655, 0.1658, 0.5722], ["C", 0.3329, 0.5008, 0.5719], ["C", 0.502, 0.8387, 0.5723], ["C", 0.4979, 0.3331, 0.5711], ["C", 0.6661, 0.6684, 0.5725], ["C", 0.8339, 0.004, 0.5728], ["C", 0.6655, 0.1678, 0.5713], ["C", 0.8344, 0.5014, 0.5733], ["C", 0.9993, 0.8326, 0.5732], ["C", 0.9995, 0.3348, 0.5735], ["Si", 0.1665, 0.6666, 0.5318], ["Si", 0.3335, 0.0003, 0.5317], ["Si", 0.1661, 0.1663, 0.5319], ["Si", 0.333, 0.4999, 0.5317], ["Si", 0.5006, 0.8347, 0.5319], ["Si", 0.4993, 0.3329, 0.5313], ["Si", 0.6667, 0.6671, 0.532], ["Si", 0.8336, 0.0011, 0.5322], ["Si", 0.6663, 0.1664, 0.5315], ["Si", 0.834, 0.5007, 0.5322], ["Si", 0.9997, 0.833, 0.5322], ["Si", 0.9997, 0.3336, 0.5325], ["C", 0.1667, 0.5, 0.5185], ["C", 0.3333, 0.8333, 0.5185], ["C", 0.1667, 1.0, 0.5185], ["C", 0.3333, 0.3333, 0.5185], ["C", 0.5, 0.6667, 0.5185], ["C", 0.5, 0.1667, 0.5185], ["C", 0.6667, 0.5, 0.5185], ["C", 0.8333, 0.8333, 0.5185], ["C", 0.6667, 1.0, 0.5185], ["C", 0.8333, 0.3333, 0.5185], ["C", 0.0, 0.6667, 0.5185], ["C", 0.0, 0.1667, 0.5185], ["Si", 0.1667, 0.5, 0.4781], ["Si", 0.3333, 0.8333, 0.4781], ["Si", 0.1667, 1.0, 0.4781], ["Si", 0.3333, 0.3333, 0.4781], ["Si", 0.5, 0.6667, 0.4781], ["Si", 0.5, 0.1667, 0.4781], ["Si", 0.6667, 0.5, 0.4781], ["Si", 0.8333, 0.8333, 0.4781], ["Si", 0.6667, 1.0, 0.4781], ["Si", 0.8333, 0.3333, 0.4781], ["Si", 0.0, 0.6667, 0.4781], ["Si", 0.0, 0.1667, 0.4781], ["C", 0.1667, 0.6667, 0.4646], ["C", 0.3333, 0.0, 0.4646], ["C", 0.1667, 0.1667, 0.4646], ["C", 0.3333, 0.5, 0.4646], ["C", 0.5, 0.8333, 0.4646], ["C", 0.5, 0.3333, 0.4646], ["C", 0.6667, 0.6667, 0.4646], ["C", 0.8333, 0.0, 0.4646], ["C", 0.6667, 0.1667, 0.4646], ["C", 0.8333, 0.5, 0.4646], ["C", 0.0, 0.8333, 0.4646], ["C", 0.0, 0.3333, 0.4646], ["Si", 0.1667, 0.6667, 0.4242], ["Si", 0.3333, 0.0, 0.4242], ["Si", 0.1667, 0.1667, 0.4242], ["Si", 0.3333, 0.5, 0.4242], ["Si", 0.5, 0.8333, 0.4242], ["Si", 0.5, 0.3333, 0.4242], ["Si", 0.6667, 0.6667, 0.4242], ["Si", 0.8333, 0.0, 0.4242], ["Si", 0.6667, 0.1667, 0.4242], ["Si", 0.8333, 0.5, 0.4242], ["Si", 0.0, 0.8333, 0.4242], ["Si", 0.0, 0.3333, 0.4242], ["C", 1.0, 0.5, 0.4109], ["C", 0.1667, 0.8333, 0.4109], ["C", 0.0, 0.0, 0.4109], ["C", 0.1667, 0.3333, 0.4109], ["C", 0.3333, 0.6667, 0.4109], ["C", 0.3333, 0.1667, 0.4109], ["C", 0.5, 0.5, 0.4109], ["C", 0.6667, 0.8333, 0.4109], ["C", 0.5, 1.0, 0.4109], ["C", 0.6667, 0.3333, 0.4109], ["C", 0.8333, 0.6667, 0.4109], ["C", 0.8333, 0.1667, 0.4109], ["Si", 1.0, 0.5, 0.3704], ["Si", 0.1667, 0.8333, 0.3704], ["Si", 0.0, 0.0, 0.3704], ["Si", 0.1667, 0.3333, 0.3704], ["Si", 0.3333, 0.6667, 0.3704], ["Si", 0.3333, 0.1667, 0.3704], ["Si", 0.5, 0.5, 0.3704], ["Si", 0.6667, 0.8333, 0.3704], ["Si", 0.5, 1.0, 0.3704], ["Si", 0.6667, 0.3333, 0.3704], ["Si", 0.8333, 0.6667, 0.3704], ["Si", 0.8333, 0.1667, 0.3704], ["C", 0.1667, 0.6667, 0.357], ["C", 0.3333, 0.0, 0.357], ["C", 0.1667, 0.1667, 0.357], ["C", 0.3333, 0.5, 0.357], ["C", 0.5, 0.8333, 0.357], ["C", 0.5, 0.3333, 0.357], ["C", 0.6667, 0.6667, 0.357], ["C", 0.8333, 0.0, 0.357], ["C", 0.6667, 0.1667, 0.357], ["C", 0.8333, 0.5, 0.357], ["C", 0.0, 0.8333, 0.357], ["C", 0.0, 0.3333, 0.357], ["H", 0.1667, 0.6667, 0.3341], ["H", 0.3333, 0.0, 0.3341], ["H", 0.1667, 0.1667, 0.3341], ["H", 0.3333, 0.5, 0.3341], ["H", 0.5, 0.8333, 0.3341], ["H", 0.5, 0.3333, 0.3341], ["H", 0.6667, 0.6667, 0.3341], ["H", 0.8333, 0.0, 0.3341], ["H", 0.6667, 0.1667, 0.3341], ["H", 0.8333, 0.5, 0.3341], ["H", 0.0, 0.8333, 0.3341], ["H", 0.0, 0.3333, 0.3341], ["Si", 0.0025, 0.5018, 0.9993], ["Si", 0.1674, 0.8345, 0.0001], ["Si", 0.0037, 0.0058, 0.001], ["Si", 0.168, 0.3368, 0.0003], ["Si", 0.3374, 0.6717, 0.0011], ["Si", 0.3331, 0.1705, 0.9995], ["Si", 0.5034, 0.504, 0.9992], ["Si", 0.6683, 0.8383, 0.0005], ["Si", 0.4991, 0.007, 0.9988], ["Si", 0.6702, 0.3362, 0.0002], ["Si", 0.8329, 0.668, 0.9988], ["Si", 0.8341, 0.1709, 0.0003], ["C", 0.1681, 0.6683, 0.0134], ["C", 0.3319, 0.0029, 0.0132], ["C", 0.1693, 0.1713, 0.0141], ["C", 0.3368, 0.5035, 0.0131], ["C", 0.5018, 0.8401, 0.0134], ["C", 0.5018, 0.3364, 0.0126], ["C", 0.6683, 0.6695, 0.0132], ["C", 0.8354, 0.004, 0.0134], ["C", 0.6667, 0.1691, 0.0135], ["C", 0.8364, 0.5036, 0.0129], ["C", 0.9998, 0.8345, 0.0129], ["C", 0.0017, 0.3368, 0.0136], ["Si", 0.1667, 0.6667, 0.0538], ["Si", 0.3331, 0.0006, 0.0536], ["Si", 0.1673, 0.1674, 0.054], ["Si", 0.3342, 0.5005, 0.0537], ["Si", 0.5003, 0.8349, 0.0537], ["Si", 0.5002, 0.3338, 0.0534], ["Si", 0.667, 0.6669, 0.0536], ["Si", 0.8336, 0.0007, 0.0538], ["Si", 0.6664, 0.1668, 0.0537], ["Si", 0.8341, 0.5008, 0.0535], ["Si", 0.9997, 0.8331, 0.0536], ["Si", 0.0002, 0.3341, 0.0538], ["C", 0.1667, 0.5, 0.0671], ["C", 0.3333, 0.8333, 0.0671], ["C", 0.1667, 1.0, 0.0671], ["C", 0.3333, 0.3333, 0.0671], ["C", 0.5, 0.6667, 0.0671], ["C", 0.5, 0.1667, 0.0671], ["C", 0.6667, 0.5, 0.0671], ["C", 0.8333, 0.8333, 0.0671], ["C", 0.6667, 1.0, 0.0671], ["C", 0.8333, 0.3333, 0.0671], ["C", 0.0, 0.6667, 0.0671], ["C", 0.0, 0.1667, 0.0671], ["Si", 0.1667, 0.5, 0.1076], ["Si", 0.3333, 0.8333, 0.1076], ["Si", 0.1667, 1.0, 0.1076], ["Si", 0.3333, 0.3333, 0.1076], ["Si", 0.5, 0.6667, 0.1076], ["Si", 0.5, 0.1667, 0.1076], ["Si", 0.6667, 0.5, 0.1076], ["Si", 0.8333, 0.8333, 0.1076], ["Si", 0.6667, 1.0, 0.1076], ["Si", 0.8333, 0.3333, 0.1076], ["Si", 0.0, 0.6667, 0.1076], ["Si", 0.0, 0.1667, 0.1076], ["C", 0.1667, 0.6667, 0.1211], ["C", 0.3333, 0.0, 0.1211], ["C", 0.1667, 0.1667, 0.1211], ["C", 0.3333, 0.5, 0.1211], ["C", 0.5, 0.8333, 0.1211], ["C", 0.5, 0.3333, 0.1211], ["C", 0.6667, 0.6667, 0.1211], ["C", 0.8333, 0.0, 0.1211], ["C", 0.6667, 0.1667, 0.1211], ["C", 0.8333, 0.5, 0.1211], ["C", 0.0, 0.8333, 0.1211], ["C", 0.0, 0.3333, 0.1211], ["Si", 0.1667, 0.6667, 0.1614], ["Si", 0.3333, 0.0, 0.1614], ["Si", 0.1667, 0.1667, 0.1614], ["Si", 0.3333, 0.5, 0.1614], ["Si", 0.5, 0.8333, 0.1614], ["Si", 0.5, 0.3333, 0.1614], ["Si", 0.6667, 0.6667, 0.1614], ["Si", 0.8333, 0.0, 0.1614], ["Si", 0.6667, 0.1667, 0.1614], ["Si", 0.8333, 0.5, 0.1614], ["Si", 0.0, 0.8333, 0.1614], ["Si", 0.0, 0.3333, 0.1614], ["C", 1.0, 0.5, 0.1748], ["C", 0.1667, 0.8333, 0.1748], ["C", 0.0, 0.0, 0.1748], ["C", 0.1667, 0.3333, 0.1748], ["C", 0.3333, 0.6667, 0.1748], ["C", 0.3333, 0.1667, 0.1748], ["C", 0.5, 0.5, 0.1748], ["C", 0.6667, 0.8333, 0.1748], ["C", 0.5, 1.0, 0.1748], ["C", 0.6667, 0.3333, 0.1748], ["C", 0.8333, 0.6667, 0.1748], ["C", 0.8333, 0.1667, 0.1748], ["Si", 1.0, 0.5, 0.2152], ["Si", 0.1667, 0.8333, 0.2152], ["Si", 0.0, 0.0, 0.2152], ["Si", 0.1667, 0.3333, 0.2152], ["Si", 0.3333, 0.6667, 0.2152], ["Si", 0.3333, 0.1667, 0.2152], ["Si", 0.5, 0.5, 0.2152], ["Si", 0.6667, 0.8333, 0.2152], ["Si", 0.5, 1.0, 0.2152], ["Si", 0.6667, 0.3333, 0.2152], ["Si", 0.8333, 0.6667, 0.2152], ["Si", 0.8333, 0.1667, 0.2152], ["C", 0.1667, 0.6667, 0.2287], ["C", 0.3333, 0.0, 0.2287], ["C", 0.1667, 0.1667, 0.2287], ["C", 0.3333, 0.5, 0.2287], ["C", 0.5, 0.8333, 0.2287], ["C", 0.5, 0.3333, 0.2287], ["C", 0.6667, 0.6667, 0.2287], ["C", 0.8333, 0.0, 0.2287], ["C", 0.6667, 0.1667, 0.2287], ["C", 0.8333, 0.5, 0.2287], ["C", 0.0, 0.8333, 0.2287], ["C", 0.0, 0.3333, 0.2287], ["H", 0.1667, 0.6667, 0.2516], ["H", 0.3333, 0.0, 0.2516], ["H", 0.1667, 0.1667, 0.2516], ["H", 0.3333, 0.5, 0.2516], ["H", 0.5, 0.8333, 0.2516], ["H", 0.5, 0.3333, 0.2516], ["H", 0.6667, 0.6667, 0.2516], ["H", 0.8333, 0.0, 0.2516], ["H", 0.6667, 0.1667, 0.2516], ["H", 0.8333, 0.5, 0.2516], ["H", 0.0, 0.8333, 0.2516], ["H", 0.0, 0.3333, 0.2516], ["O", 0.2486, 0.8115, 0.6702], ["O", 0.5155, 0.2602, 0.9145], ["Hf", 0.6239, 0.6289, 0.8664], ["Hf", 0.6429, 0.4812, 0.6473], ["O", 0.052, 0.4944, 0.7424], ["Hf", 0.2253, 0.4673, 0.8842], ["O", 0.5165, 0.5147, 0.9635], ["O", 0.3257, 0.8627, 0.9184], ["O", 0.7986, 0.4412, 0.9113], ["O", 0.4619, 0.6228, 0.7264], ["O", 0.8394, 0.1451, 0.7984], ["O", 0.5018, 0.1014, 0.6698], ["O", 0.2698, 0.5263, 0.6696], ["O", 0.6552, 0.3301, 0.6188], ["Nb", 0.3193, 0.9861, 0.6504], ["O", 0.0119, 0.5028, 0.9638], ["O", 0.675, 0.8432, 0.6207], ["O", 0.3287, 0.1617, 0.6203], ["O", 0.6115, 0.9676, 0.7403], ["O", 0.3333, 0.8191, 0.8355], ["Nb", 0.0681, 0.8561, 0.8226], ["Hf", 0.5241, 0.6962, 0.9379], ["O", 0.5902, 0.8583, 0.9072], ["Hf", 0.7688, 0.9302, 0.8275], ["Hf", 0.8791, 0.3051, 0.9318], ["O", 0.9495, 0.1681, 0.7343], ["O", 0.45, 0.0416, 0.8768], ["O", 0.0895, 0.7627, 0.7915], ["Hf", 0.6473, 0.2711, 0.8773], ["O", 0.132, 0.3721, 0.8481], ["Hf", 0.411, 0.8212, 0.8824], ["O", 0.1789, 0.0249, 0.9215], ["O", 0.2894, 0.776, 0.7405], ["O", 0.8711, 0.8949, 0.9166], ["O", 0.8142, 0.6626, 0.6226], ["Hf", 0.9356, 0.3103, 0.7618], ["Hf", 0.6342, 0.0674, 0.7777], ["O", 0.1764, 0.3266, 0.6202], ["O", 0.2712, 0.3392, 0.9062], ["O", 0.7325, 0.1683, 0.9027], ["Nb", 0.4594, 0.7997, 0.726], ["O", 0.8709, 0.1066, 0.8543], ["Hf", 0.9413, 0.2992, 0.8324], ["Hf", 0.7986, 0.0044, 0.8943], ["O", 0.6237, 0.6869, 0.8248], ["O", 0.6728, 0.661, 0.6689], ["Hf", 0.9891, 0.845, 0.9387], ["O", 0.6146, 0.1962, 0.8359], ["Hf", 0.4662, 0.596, 0.6846], ["O", 0.3218, 0.627, 0.7883], ["O", 0.4195, 0.6164, 0.8625], ["O", 0.0164, 0.4393, 0.7974], ["Hf", 0.8207, 0.8423, 0.6451], ["Hf", 0.6406, 0.4527, 0.9344], ["Hf", 0.151, 0.1952, 0.9351], ["O", 0.6593, 0.8342, 0.966], ["Nb", 0.4256, 0.0265, 0.8337], ["O", 0.9879, 0.9852, 0.6213], ["Hf", 0.2617, 0.2649, 0.6509], ["O", 0.2245, 0.0687, 0.6677], ["O", 0.8306, 0.6681, 0.9631], ["O", 0.488, 0.0238, 0.9645], ["O", 0.7829, 0.8386, 0.8659], ["O", 0.3288, 0.1745, 0.9642], ["O", 0.7381, 0.2601, 0.7588], ["O", 0.2459, 0.0278, 0.8326], ["O", 0.6797, 0.347, 0.9652], ["O", 0.3427, 0.6749, 0.9658], ["O", 0.449, 0.0313, 0.7931], ["Hf", 0.9811, 0.583, 0.8812], ["O", 0.8702, 0.9447, 0.6829], ["O", 0.4502, 0.3977, 0.6715], ["O", 0.0295, 0.706, 0.9164], ["O", 0.7303, 0.3768, 0.6677], ["O", 0.9447, 0.92, 0.8123], ["O", 0.6076, 0.6021, 0.9119], ["O", 0.7936, 0.1684, 0.6787], ["O", 0.1682, 0.3326, 0.9657], ["O", 0.162, 0.8233, 0.9648], ["O", 0.5011, 0.0274, 0.621], ["O", 0.5813, 0.9065, 0.8502], ["Hf", 0.1576, 0.6356, 0.7725], ["Nb", 0.6811, 0.2001, 0.65], ["O", 0.6112, 0.8818, 0.7961], ["O", 0.3403, 0.6362, 0.9143], ["O", 0.6429, 0.456, 0.8663], ["O", 0.8673, 0.3904, 0.8596], ["Hf", 0.1824, 0.6641, 0.937], ["Hf", 0.4528, 0.7209, 0.8202], ["Hf", 0.1974, 0.6333, 0.6469], ["O", 0.4976, 0.4821, 0.6193], ["O", 0.8331, 0.183, 0.966], ["O", 0.1064, 0.2379, 0.6791], ["O", 0.9703, 0.1807, 0.9168], ["Hf", 0.3812, 0.0622, 0.9331], ["O", 0.0175, 0.0125, 0.9662], ["O", 0.1893, 0.8401, 0.62], ["O", 0.805, 0.1765, 0.6211], ["Nb", 0.9299, 0.1311, 0.6955], ["O", 0.0608, 0.4661, 0.9112], ["O", 0.0227, 0.5194, 0.6221], ["O", 0.9805, 0.7227, 0.8518], ["O", 0.1892, 0.6538, 0.8749], ["O", 0.3453, 0.6803, 0.6188], ["O", 0.4926, 0.801, 0.687]]}, "structure_after_r2scan": {"lattice_angstrom": [[9.228, 5.328, 0.0], [-9.228, 5.328, 0.0], [0.0, 0.0, 46.791]], "sites_fractional": [["Si", 0.0048, 0.5014, 0.5872], ["Si", 0.1688, 0.835, 0.5846], ["Si", 0.9976, 0.9975, 0.5862], ["Si", 0.1657, 0.3298, 0.5858], ["Si", 0.3355, 0.668, 0.5844], ["Si", 0.3321, 0.1651, 0.5853], ["Si", 0.498, 0.4963, 0.5852], ["Si", 0.6659, 0.8339, 0.5858], ["Si", 0.4986, 0.0024, 0.5856], ["Si", 0.6625, 0.3284, 0.5835], ["Si", 0.8308, 0.6631, 0.5859], ["Si", 0.8283, 0.1668, 0.5864], ["C", 0.1673, 0.6668, 0.572], ["C", 0.3335, 0.0009, 0.5714], ["C", 0.1644, 0.1633, 0.5724], ["C", 0.3324, 0.4988, 0.5723], ["C", 0.5012, 0.8357, 0.5725], ["C", 0.4978, 0.3314, 0.5712], ["C", 0.6656, 0.6659, 0.5726], ["C", 0.8326, 0.0013, 0.5729], ["C", 0.6647, 0.1649, 0.5712], ["C", 0.8343, 0.4983, 0.5735], ["C", 0.9977, 0.8304, 0.5728], ["C", 0.999, 0.3324, 0.5735], ["Si", 0.1665, 0.6663, 0.5319], ["Si", 0.3337, 0.0004, 0.5316], ["Si", 0.166, 0.1656, 0.532], ["Si", 0.3331, 0.4995, 0.5319], ["Si", 0.5005, 0.8342, 0.532], ["Si", 0.4991, 0.3326, 0.5314], ["Si", 0.6665, 0.6666, 0.532], ["Si", 0.8333, 0.0006, 0.5323], ["Si", 0.6661, 0.1659, 0.5315], ["Si", 0.8342, 0.5001, 0.5322], ["Si", 0.9993, 0.8327, 0.5321], ["Si", 0.9997, 0.3331, 0.5325], ["C", 0.1667, 0.5, 0.5185], ["C", 0.3333, 0.8333, 0.5185], ["C", 0.1667, 1.0, 0.5185], ["C", 0.3333, 0.3333, 0.5185], ["C", 0.5, 0.6667, 0.5185], ["C", 0.5, 0.1667, 0.5185], ["C", 0.6667, 0.5, 0.5185], ["C", 0.8333, 0.8333, 0.5185], ["C", 0.6667, 1.0, 0.5185], ["C", 0.8333, 0.3333, 0.5185], ["C", 0.0, 0.6667, 0.5185], ["C", 0.0, 0.1667, 0.5185], ["Si", 0.1667, 0.5, 0.4781], ["Si", 0.3333, 0.8333, 0.4781], ["Si", 0.1667, 1.0, 0.4781], ["Si", 0.3333, 0.3333, 0.4781], ["Si", 0.5, 0.6667, 0.4781], ["Si", 0.5, 0.1667, 0.4781], ["Si", 0.6667, 0.5, 0.4781], ["Si", 0.8333, 0.8333, 0.4781], ["Si", 0.6667, 1.0, 0.4781], ["Si", 0.8333, 0.3333, 0.4781], ["Si", 0.0, 0.6667, 0.4781], ["Si", 0.0, 0.1667, 0.4781], ["C", 0.1667, 0.6667, 0.4646], ["C", 0.3333, 0.0, 0.4646], ["C", 0.1667, 0.1667, 0.4646], ["C", 0.3333, 0.5, 0.4646], ["C", 0.5, 0.8333, 0.4646], ["C", 0.5, 0.3333, 0.4646], ["C", 0.6667, 0.6667, 0.4646], ["C", 0.8333, 0.0, 0.4646], ["C", 0.6667, 0.1667, 0.4646], ["C", 0.8333, 0.5, 0.4646], ["C", 0.0, 0.8333, 0.4646], ["C", 0.0, 0.3333, 0.4646], ["Si", 0.1667, 0.6667, 0.4242], ["Si", 0.3333, 0.0, 0.4242], ["Si", 0.1667, 0.1667, 0.4242], ["Si", 0.3333, 0.5, 0.4242], ["Si", 0.5, 0.8333, 0.4242], ["Si", 0.5, 0.3333, 0.4242], ["Si", 0.6667, 0.6667, 0.4242], ["Si", 0.8333, 0.0, 0.4242], ["Si", 0.6667, 0.1667, 0.4242], ["Si", 0.8333, 0.5, 0.4242], ["Si", 0.0, 0.8333, 0.4242], ["Si", 0.0, 0.3333, 0.4242], ["C", 1.0, 0.5, 0.4109], ["C", 0.1667, 0.8333, 0.4109], ["C", 0.0, 0.0, 0.4109], ["C", 0.1667, 0.3333, 0.4109], ["C", 0.3333, 0.6667, 0.4109], ["C", 0.3333, 0.1667, 0.4109], ["C", 0.5, 0.5, 0.4109], ["C", 0.6667, 0.8333, 0.4109], ["C", 0.5, 1.0, 0.4109], ["C", 0.6667, 0.3333, 0.4109], ["C", 0.8333, 0.6667, 0.4109], ["C", 0.8333, 0.1667, 0.4109], ["Si", 1.0, 0.5, 0.3704], ["Si", 0.1667, 0.8333, 0.3704], ["Si", 0.0, 0.0, 0.3704], ["Si", 0.1667, 0.3333, 0.3704], ["Si", 0.3333, 0.6667, 0.3704], ["Si", 0.3333, 0.1667, 0.3704], ["Si", 0.5, 0.5, 0.3704], ["Si", 0.6667, 0.8333, 0.3704], ["Si", 0.5, 1.0, 0.3704], ["Si", 0.6667, 0.3333, 0.3704], ["Si", 0.8333, 0.6667, 0.3704], ["Si", 0.8333, 0.1667, 0.3704], ["C", 0.1667, 0.6667, 0.357], ["C", 0.3333, 0.0, 0.357], ["C", 0.1667, 0.1667, 0.357], ["C", 0.3333, 0.5, 0.357], ["C", 0.5, 0.8333, 0.357], ["C", 0.5, 0.3333, 0.357], ["C", 0.6667, 0.6667, 0.357], ["C", 0.8333, 0.0, 0.357], ["C", 0.6667, 0.1667, 0.357], ["C", 0.8333, 0.5, 0.357], ["C", 0.0, 0.8333, 0.357], ["C", 0.0, 0.3333, 0.357], ["H", 0.1667, 0.6667, 0.3341], ["H", 0.3333, 0.0, 0.3341], ["H", 0.1667, 0.1667, 0.3341], ["H", 0.3333, 0.5, 0.3341], ["H", 0.5, 0.8333, 0.3341], ["H", 0.5, 0.3333, 0.3341], ["H", 0.6667, 0.6667, 0.3341], ["H", 0.8333, 0.0, 0.3341], ["H", 0.6667, 0.1667, 0.3341], ["H", 0.8333, 0.5, 0.3341], ["H", 0.0, 0.8333, 0.3341], ["H", 0.0, 0.3333, 0.3341], ["Si", 0.0011, 0.4983, 0.9996], ["Si", 0.167, 0.8317, 0.0002], ["Si", 0.0023, 0.002, 0.001], ["Si", 0.1662, 0.333, 0.0004], ["Si", 0.3364, 0.6687, 0.0013], ["Si", 0.332, 0.1674, 0.9998], ["Si", 0.5024, 0.5008, 0.9996], ["Si", 0.667, 0.8351, 0.0005], ["Si", 0.4986, 0.0038, 0.9993], ["Si", 0.6685, 0.3333, 0.0007], ["Si", 0.8318, 0.6648, 0.9991], ["Si", 0.8328, 0.1676, 0.0007], ["C", 0.1673, 0.6658, 0.0133], ["C", 0.3312, 0.0003, 0.0133], ["C", 0.1679, 0.1681, 0.014], ["C", 0.3353, 0.5004, 0.013], ["C", 0.501, 0.8372, 0.0135], ["C", 0.5004, 0.3336, 0.0129], ["C", 0.6674, 0.667, 0.0133], ["C", 0.8344, 0.0009, 0.0133], ["C", 0.6659, 0.1666, 0.0137], ["C", 0.8354, 0.5009, 0.013], ["C", 0.9993, 0.8319, 0.0129], ["C", 0.0006, 0.3338, 0.0137], ["Si", 0.1665, 0.6663, 0.0538], ["Si", 0.3328, 0.0, 0.0536], ["Si", 0.167, 0.1669, 0.054], ["Si", 0.3339, 0.4998, 0.0537], ["Si", 0.5002, 0.8345, 0.0537], ["Si", 0.4998, 0.3333, 0.0535], ["Si", 0.6668, 0.6664, 0.0536], ["Si", 0.8334, 0.0001, 0.0537], ["Si", 0.6662, 0.1664, 0.0538], ["Si", 0.8339, 0.5003, 0.0536], ["Si", 0.9996, 0.8327, 0.0536], ["Si", 0.0, 0.3335, 0.0538], ["C", 0.1667, 0.5, 0.0671], ["C", 0.3333, 0.8333, 0.0671], ["C", 0.1667, 1.0, 0.0671], ["C", 0.3333, 0.3333, 0.0671], ["C", 0.5, 0.6667, 0.0671], ["C", 0.5, 0.1667, 0.0671], ["C", 0.6667, 0.5, 0.0671], ["C", 0.8333, 0.8333, 0.0671], ["C", 0.6667, 1.0, 0.0671], ["C", 0.8333, 0.3333, 0.0671], ["C", 0.0, 0.6667, 0.0671], ["C", 0.0, 0.1667, 0.0671], ["Si", 0.1667, 0.5, 0.1076], ["Si", 0.3333, 0.8333, 0.1076], ["Si", 0.1667, 1.0, 0.1076], ["Si", 0.3333, 0.3333, 0.1076], ["Si", 0.5, 0.6667, 0.1076], ["Si", 0.5, 0.1667, 0.1076], ["Si", 0.6667, 0.5, 0.1076], ["Si", 0.8333, 0.8333, 0.1076], ["Si", 0.6667, 1.0, 0.1076], ["Si", 0.8333, 0.3333, 0.1076], ["Si", 0.0, 0.6667, 0.1076], ["Si", 0.0, 0.1667, 0.1076], ["C", 0.1667, 0.6667, 0.1211], ["C", 0.3333, 0.0, 0.1211], ["C", 0.1667, 0.1667, 0.1211], ["C", 0.3333, 0.5, 0.1211], ["C", 0.5, 0.8333, 0.1211], ["C", 0.5, 0.3333, 0.1211], ["C", 0.6667, 0.6667, 0.1211], ["C", 0.8333, 0.0, 0.1211], ["C", 0.6667, 0.1667, 0.1211], ["C", 0.8333, 0.5, 0.1211], ["C", 0.0, 0.8333, 0.1211], ["C", 0.0, 0.3333, 0.1211], ["Si", 0.1667, 0.6667, 0.1614], ["Si", 0.3333, 0.0, 0.1614], ["Si", 0.1667, 0.1667, 0.1614], ["Si", 0.3333, 0.5, 0.1614], ["Si", 0.5, 0.8333, 0.1614], ["Si", 0.5, 0.3333, 0.1614], ["Si", 0.6667, 0.6667, 0.1614], ["Si", 0.8333, 0.0, 0.1614], ["Si", 0.6667, 0.1667, 0.1614], ["Si", 0.8333, 0.5, 0.1614], ["Si", 0.0, 0.8333, 0.1614], ["Si", 0.0, 0.3333, 0.1614], ["C", 1.0, 0.5, 0.1748], ["C", 0.1667, 0.8333, 0.1748], ["C", 0.0, 0.0, 0.1748], ["C", 0.1667, 0.3333, 0.1748], ["C", 0.3333, 0.6667, 0.1748], ["C", 0.3333, 0.1667, 0.1748], ["C", 0.5, 0.5, 0.1748], ["C", 0.6667, 0.8333, 0.1748], ["C", 0.5, 1.0, 0.1748], ["C", 0.6667, 0.3333, 0.1748], ["C", 0.8333, 0.6667, 0.1748], ["C", 0.8333, 0.1667, 0.1748], ["Si", 1.0, 0.5, 0.2152], ["Si", 0.1667, 0.8333, 0.2152], ["Si", 0.0, 0.0, 0.2152], ["Si", 0.1667, 0.3333, 0.2152], ["Si", 0.3333, 0.6667, 0.2152], ["Si", 0.3333, 0.1667, 0.2152], ["Si", 0.5, 0.5, 0.2152], ["Si", 0.6667, 0.8333, 0.2152], ["Si", 0.5, 1.0, 0.2152], ["Si", 0.6667, 0.3333, 0.2152], ["Si", 0.8333, 0.6667, 0.2152], ["Si", 0.8333, 0.1667, 0.2152], ["C", 0.1667, 0.6667, 0.2287], ["C", 0.3333, 0.0, 0.2287], ["C", 0.1667, 0.1667, 0.2287], ["C", 0.3333, 0.5, 0.2287], ["C", 0.5, 0.8333, 0.2287], ["C", 0.5, 0.3333, 0.2287], ["C", 0.6667, 0.6667, 0.2287], ["C", 0.8333, 0.0, 0.2287], ["C", 0.6667, 0.1667, 0.2287], ["C", 0.8333, 0.5, 0.2287], ["C", 0.0, 0.8333, 0.2287], ["C", 0.0, 0.3333, 0.2287], ["H", 0.1667, 0.6667, 0.2516], ["H", 0.3333, 0.0, 0.2516], ["H", 0.1667, 0.1667, 0.2516], ["H", 0.3333, 0.5, 0.2516], ["H", 0.5, 0.8333, 0.2516], ["H", 0.5, 0.3333, 0.2516], ["H", 0.6667, 0.6667, 0.2516], ["H", 0.8333, 0.0, 0.2516], ["H", 0.6667, 0.1667, 0.2516], ["H", 0.8333, 0.5, 0.2516], ["H", 0.0, 0.8333, 0.2516], ["H", 0.0, 0.3333, 0.2516], ["O", 0.2421, 0.7889, 0.6682], ["O", 0.5141, 0.2478, 0.9148], ["Hf", 0.6235, 0.6178, 0.8673], ["Hf", 0.6435, 0.4677, 0.6469], ["O", 0.0483, 0.4677, 0.7424], ["Hf", 0.2237, 0.4557, 0.8849], ["O", 0.5148, 0.5087, 0.9637], ["O", 0.3227, 0.8528, 0.9184], ["O", 0.7977, 0.4281, 0.912], ["O", 0.4622, 0.5984, 0.7277], ["O", 0.8319, 0.1235, 0.7991], ["O", 0.4961, 0.0849, 0.6699], ["O", 0.2771, 0.4888, 0.6679], ["O", 0.6512, 0.3192, 0.6186], ["Nb", 0.3113, 0.971, 0.6501], ["O", 0.0109, 0.4972, 0.9641], ["O", 0.6735, 0.8348, 0.6211], ["O", 0.3292, 0.162, 0.6206], ["O", 0.6042, 0.9402, 0.7395], ["O", 0.3322, 0.8069, 0.8362], ["Nb", 0.0623, 0.8369, 0.8221], ["Hf", 0.5215, 0.6872, 0.9386], ["O", 0.588, 0.8477, 0.9071], ["Hf", 0.7658, 0.9143, 0.8273], ["Hf", 0.88, 0.2949, 0.9321], ["O", 0.9436, 0.1404, 0.7349], ["O", 0.4488, 0.0282, 0.8766], ["O", 0.0826, 0.7382, 0.7918], ["Hf", 0.6455, 0.2583, 0.8782], ["O", 0.1303, 0.3576, 0.8488], ["Hf", 0.4076, 0.8091, 0.8827], ["O", 0.1767, 0.0155, 0.9215], ["O", 0.2805, 0.7484, 0.7407], ["O", 0.868, 0.8831, 0.9169], ["O", 0.8154, 0.6548, 0.6223], ["Hf", 0.9326, 0.2842, 0.7618], ["Hf", 0.6299, 0.0432, 0.7766], ["O", 0.1722, 0.3219, 0.6204], ["O", 0.2741, 0.3318, 0.907], ["O", 0.732, 0.1565, 0.9029], ["Nb", 0.4497, 0.7694, 0.7265], ["O", 0.8702, 0.0914, 0.8544], ["Hf", 0.9401, 0.2829, 0.8332], ["Hf", 0.7972, 0.9927, 0.8945], ["O", 0.6198, 0.672, 0.8256], ["O", 0.6723, 0.6462, 0.6691], ["Hf", 0.9883, 0.8357, 0.9389], ["O", 0.6051, 0.1897, 0.8366], ["Hf", 0.4711, 0.5702, 0.6859], ["O", 0.316, 0.6101, 0.7892], ["O", 0.4171, 0.6044, 0.8632], ["O", 0.0146, 0.4163, 0.7974], ["Hf", 0.8195, 0.8295, 0.6444], ["Hf", 0.6386, 0.4431, 0.9344], ["Hf", 0.1514, 0.1867, 0.9358], ["O", 0.6572, 0.8282, 0.9659], ["Nb", 0.4225, 0.0151, 0.8338], ["O", 0.9828, 0.9796, 0.6213], ["Hf", 0.2574, 0.2591, 0.6512], ["O", 0.2199, 0.0566, 0.6675], ["O", 0.8305, 0.663, 0.9634], ["O", 0.4869, 0.0177, 0.9648], ["O", 0.7809, 0.8261, 0.8662], ["O", 0.3262, 0.1682, 0.9643], ["O", 0.7367, 0.2362, 0.758], ["O", 0.239, 0.009, 0.8319], ["O", 0.6744, 0.3416, 0.9657], ["O", 0.3416, 0.6704, 0.9659], ["O", 0.4509, 0.0146, 0.7934], ["Hf", 0.9775, 0.5698, 0.8815], ["O", 0.8646, 0.9206, 0.6836], ["O", 0.4543, 0.3759, 0.6717], ["O", 0.0264, 0.6948, 0.9163], ["O", 0.7319, 0.3625, 0.6675], ["O", 0.938, 0.8987, 0.8115], ["O", 0.6056, 0.5935, 0.9122], ["O", 0.7807, 0.1402, 0.6786], ["O", 0.1638, 0.3254, 0.9656], ["O", 0.1632, 0.8199, 0.9647], ["O", 0.4974, 0.0189, 0.6209], ["O", 0.5805, 0.8951, 0.8497], ["Hf", 0.1489, 0.6099, 0.7728], ["Nb", 0.6749, 0.184, 0.6499], ["O", 0.6069, 0.8608, 0.7957], ["O", 0.3379, 0.6264, 0.9146], ["O", 0.6512, 0.4502, 0.868], ["O", 0.8665, 0.3742, 0.8601], ["Hf", 0.1803, 0.6546, 0.9374], ["Hf", 0.4494, 0.7057, 0.8209], ["Hf", 0.1994, 0.6046, 0.6482], ["O", 0.5003, 0.4803, 0.6199], ["O", 0.8304, 0.1758, 0.9663], ["O", 0.0909, 0.214, 0.6787], ["O", 0.9702, 0.1704, 0.917], ["Hf", 0.377, 0.051, 0.9339], ["O", 0.0161, 0.0051, 0.9661], ["O", 0.1833, 0.8477, 0.6191], ["O", 0.8032, 0.1699, 0.6211], ["Nb", 0.9177, 0.1046, 0.6958], ["O", 0.0609, 0.4558, 0.9115], ["O", 0.0285, 0.5149, 0.6223], ["O", 0.976, 0.7082, 0.8519], ["O", 0.1851, 0.6404, 0.8748], ["O", 0.3426, 0.6758, 0.6194], ["O", 0.4721, 0.7641, 0.6872]]}, "definitions": "The barrier for holes is the channel's valence edge less the insulator's, and that for electrons is the insulator's conduction edge less the channel's. By our own rule, the glass's valence edge passes over one filled level for every 20 anions, which in oxides usually puts it 0.2 to 0.7 eV under the highest, and with nitrogen can put it further. Its conduction edge passes over up to as many empty levels that are spread over fewer than ten atoms.", "run_times": ["r²SCAN and HSE06 on the channel's crystal (8 atoms): 8 s on 16 vCPUs (Intel Xeon).", "melt, quench and vibrations of the glass with PET-MAD, 6 runs (93 atoms): 2,270 to 2,633 s each on 4 vCPUs (AMD EPYC).", "r²SCAN relaxation of the glass in the DFT code, 6 runs (93 atoms): 191 to 855 s each on 16 vCPUs (AMD EPYC, Intel Xeon).", "levels of the glass in the DFT code, once with HSE06 and twice with dielectric-dependent PBE0, 6 runs (93 atoms): 351 to 581 s each on 16 vCPUs (AMD EPYC).", "melt and quench of the insulator on the channel with PET-MAD, 10 runs (273 atoms): 1,448 to 2,198 s each on 16 vCPUs (AMD EPYC).", "r²SCAN relaxation of the stack in the DFT code, 10 runs (369 atoms): 221 to 509 s each on 16 vCPUs (AMD EPYC, Intel Xeon)."]}